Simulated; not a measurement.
{"formula": "La6Ga11TaO28", "space_group": "C2", "property": "Bader charges", "method": {"name": "r²SCAN, with Bader's analysis of the density", "program": "our DFT code", "known_error": "In our tests on over 100 crystals, our DFT code's and VASP's mean charges of an element differed by 0.01 e in the median, and by about 0.3 e at most, in perchlorates, where our DFT code's match a calculation with all the electrons."}, "notes": ["Sites are numbered by element in the order of the structure's list, and are given only where an element's atoms differ by 0.05 e or more.", "A Bader charge is not an oxidation state: in a salt it's usually smaller, and in an alloy it also counts how the atoms share the space.", "Our own script averages the atoms' charges, and gives any maximum of the density on a bond between two like atoms of a non-metal or metalloid to those atoms.", "The values leave out spin–orbit coupling.", "The remaining notes are on the crystal's structure and ground state.", "In a wide-gap oxide of Ti, V, Nb, Ta, Mo or W, the gap in r²SCAN is typically 0 to 15% below the measured edge of absorption, by our tests."], "structure": {"cell": {"a": 17.586, "b": 8.241, "c": 10.247, "beta": 125.59}, "sites": [["La", "2a", 0, 0, 0], ["La", "2b", 0, 0.9848, 0.5], ["La", "4c", 0.21, 0.6292, 0.2093], ["La", "4c", 0.2143, 0.6295, 0.7146], ["Ga", "2a", 0, 0.4182, 0], ["Ga", "4c", 0.0039, 0.6562, 0.2447], ["Ga", "4c", 0.1188, 0.2953, 0.3632], ["Ga", "4c", 0.1218, 0.3004, 0.8782], ["Ga", "4c", 0.1642, 0.9196, 0.8987], ["Ga", "4c", 0.1687, 0.9155, 0.4028], ["Ta", "2b", 0, 0.4162, 0.5], ["O", "4c", 0.0365, 0.2375, 0.915], ["O", "4c", 0.0419, 0.2369, 0.4264], ["O", "4c", 0.0683, 0.5702, 0.453], ["O", "4c", 0.0696, 0.8007, 0.7273], ["O", "4c", 0.0731, 0.5612, 0.9513], ["O", "4c", 0.077, 0.8004, 0.2245], ["O", "4c", 0.1072, 0.4557, 0.2304], ["O", "4c", 0.1104, 0.4439, 0.7261], ["O", "4c", 0.1541, 0.1188, 0.808], ["O", "4c", 0.1553, 0.1136, 0.3063], ["O", "4c", 0.1655, 0.9138, 0.5756], ["O", "4c", 0.1684, 0.9205, 0.0786], ["O", "4c", 0.2255, 0.3365, 0.572], ["O", "4c", 0.2311, 0.3372, 0.0805]], "relaxed_in": "r²SCAN", "starting_structure": "a calculated one from the Materials Project"}, "values": {"mean_charges_e": {"La": 2.24, "Ga": 1.93, "Ta": 3.02, "O": -1.35}, "charges_of_unlike_sites_e": {"Ga1": 2.0, "Ga2": 1.96, "Ga3": 1.96, "Ga4": 1.96, "Ga5": 1.87, "Ga6": 1.87}, "mean_basin_volumes_Å3": {"La": 18.8, "Ga": 8.3, "Ta": 8.9, "O": 14.0}}, "ground_state": {"method": "r²SCAN", "program": "our DFT code", "energy_above_hull_meV_per_atom": 2, "magnetic_order": "none"}, "notes_on_the_results": {"notes": ["The remaining notes are on the crystal's structure and ground state.", "The crystal's relaxation began in space group P1 with 46 atoms in the primitive cell, and ended within 0.03 Å of the higher symmetry of space group C2."]}, "run_times": {"this_property": ["Our DFT code, r²SCAN single point with Bader charges (46 atoms, 80 k-points): 63 s on 16 vCPUs (AMD EPYC)."]}}